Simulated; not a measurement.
{"formula": "MnCoRuGe", "space_group": "F-43m", "property": "band gap", "method": {"name": "HSE06, without phonons or spin–orbit coupling", "program": "dft", "known_error": "In our tests HSE06 closed several narrow gaps, of up to 0.3 eV, and an optical one of 0.75 eV. A zero can also be false where the real crystal has a lower symmetry."}, "notes": ["The remaining notes are on the crystal's structure and ground state.", "r²SCAN puts the magnetic metals Cr, Fe and Co too low in energy beside many of their compounds, so one that has been made can seem unstable, most of all where that element is among its competing phases.", "r²SCAN can give a metal moments that are too large, or that the real one lacks, and can choose the wrong order."], "caution": "The crystal's structure or ground state is in some doubt; see the notes after the results.", "values": {"band_gap_eV": 0.0}, "structure": {"cell": {"a": 5.888}, "sites": [["Mn", "4a", 0, 0, 0], ["Co", "4c", 0.25, 0.25, 0.25], ["Ru", "4d", 0.75, 0.75, 0.75], ["Ge", "4b", 0.5, 0.5, 0.5]], "relaxed_in": "r²SCAN", "starting_structure": "a calculated one from the Open Quantum Materials Database"}, "ground_state": {"method": "r²SCAN", "program": "dft", "energy_above_hull_meV_per_atom": 58, "band_gap_eV": 0.0, "magnetic_order": "antiferromagnetic", "kind_of_order_is_decided_in_this_method": false}, "notes_on_the_results": {"notes": ["The remaining notes are on the crystal's structure and ground state.", "The magnetic order is undecided, since the lowest states are too close to rank with confidence.", "In its magnetic order, a distortion strains the crystal by up to 0.7% and shifts atoms by up to 0.04 Å, which is averaged out in the structure that is given."]}, "run_times": {"this_property": ["HSE06 single point with band energies (8 atoms, 196 k-points, bands at 4 k-points, spin-polarised): 42 s on 16 vCPUs (AMD EPYC).", "HSE06 single point (8 atoms, 196 k-points, spin-polarised): 25 s on 16 vCPUs (AMD EPYC).", "Together these used 18 vCPU-minutes."]}}